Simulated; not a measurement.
{"material": "amorphous SiO₂/largely crystalline HfO₂ with an oxide layer of 75% Nb and 25% B", "family": "dipole layers between amorphous silica and largely crystalline hafnia", "design": {"dopant": "Nb", "codopant": "B", "share": 25}, "added_cations_1e14_per_cm2": {"B": 1.81, "Nb": 5.44}, "method": "Learned potentials made this structure. NEP89 quenched the two films, and PET-MAD relaxed them, and then, with every mass set to 25 u, melted the middle of the stack at 5000 K, held it at 3200 K for 4.5 ps, cooled it to 1400 K in 9 ps and then to 100 K, and relaxed it. r²SCAN at 500 eV (PAW, Γ point, dipole correction) then relaxed it for up to 12 steps, towards 0.12 eV/Å. Atoms tagged 0 stayed where the potentials put them, and those tagged 2 moved as one body. The undoped stacks' and crystalline oxides' values were calculated beforehand in the DFT code, with the same PAW files. A threshold shift is the vacuum step of a blank, which is the same stack with a layer of HfO₂, less this stack's.", "check_against_measurements": "This method missed its check: for six elements, differences between mean shifts were 0.32 V off, where 0.25 was allowed and predicting no change gives 0.44. That supports a large change's direction, and not its size. The other quantities are unchecked. No measured shift was compared for B. No measured shift was compared for Nb.", "limits": "There is no silicon channel, gate metal or fixed charge, and the layer was put at the interface by hand. The potentials have no explicit long-range electrostatics. PET-MAD's energies favour large dipoles more than r²SCAN's do, so it probably exaggerates differences between layers. The slab's free faces can set its gap. The melt's height is fixed by an assumed volume for each oxide, which the added thickness mostly repeats.", "note": "This is one small glass. Its step scatters from glass to glass by 0.6 to 1.2 V, depending on the layer, so only the mean of many is a prediction. A state's shares are as the DFT code divides it among the atoms, and another division would give other shares.", "zero_of_the_shifts": "The blank only adds HfO₂ to HfO₂, which should shift nothing, yet its vacuum step lies 0.26 ± 0.05 V from that of the stack with no layer, for an unknown cause. So the zero of these shifts is unsure by about that much, and those from the blank were mostly more negative than the measured ones. This layer's mean shift is negative from the blank and positive from the stack with no layer, so the calculation doesn't show which way it moves a threshold.", "threshold_shift_of_all_cells_V": {"mean": -0.247, "standard_error": 0.063, "cells": 122, "mean_from_the_stack_with_no_layer": 0.011}, "r2SCAN": {"vacuum_step_hafnia_less_silica_eV": -0.477, "slab_gap_eV": 2.45, "highest_filled_state_shares": {"O": 0.94, "Si": 0.0, "Hf": 0.06, "Nb": 0.0, "B": 0.0}, "lowest_empty_state_shares": {"O": 0.29, "Si": 0.01, "Hf": 0.01, "Nb": 0.68, "B": 0.0}, "threshold_shift_V": -0.912, "largest_force_left_eV_per_angstrom": 0.11, "dopants": {"B": {"effective_coordination_number": 2.97, "oxygen_bond_angstrom": 1.375, "share_of_its_oxygens_on_Si": 0.17, "share_of_its_oxygens_on_Hf": 0.83}, "Nb": {"effective_coordination_number": 5.12, "oxygen_bond_angstrom": 1.949, "share_of_its_oxygens_on_Si": 0.22, "share_of_its_oxygens_on_Hf": 0.74}}, "Si_O_Si_bridges": 44, "oxygens_on_one_Si": 8, "O_O_bonds": 0}, "structure_from_the_learned_potentials": {"cell_angstrom": [10.5, 10.5, 29.0], "elements": "O O O Si O O Si Si O O O O O O Si O O Si Si O O O Si O O Si Si Si Si O O O Si Si O O O O O O O O O Si O Si O O O O O O Si Si Si O Si O Si O Si O O Si O Si Si O O O O O O O Hf O O O Hf O O O Hf O O O O Hf Hf Hf O Hf Hf Hf O Hf Hf O Hf O Hf Hf O O O Hf Hf O O O O O Hf O O O Hf O O O Hf Hf O Hf O Hf Hf O O O O O O O O O Hf O O O O O O O O O O O O O O O O Nb O O O B Nb Nb O O Nb B Nb O O O O Nb", "tags": "00101011101100111000011000001111010101111000110011001100011111110000110021212221121112122211212111211121221221111212221222212111111222112222121211111111111111111111111111", "positions_angstrom": [[1.993, 1.491, 8.694], [4.124, 2.274, 7.297], [1.848, 0.154, 12.237], [9.264, 4.665, 5.772], [8.71, 8.881, 9.856], [5.684, 2.677, 5.265], [4.919, 10.229, 9.299], [4.283, 6.691, 12.322], [8.351, 0.765, 10.305], [8.797, 4.752, 7.327], [2.149, 1.182, 19.254], [2.27, 4.193, 11.709], [2.145, 7.383, 7.757], [10.11, 0.345, 8.449], [6.594, 5.522, 10.423], [0.505, 8.533, 12.495], [5.198, 5.933, 11.21], [0.971, 0.713, 7.686], [4.201, 2.12, 5.691], [4.209, 0.537, 5.329], [8.827, 8.846, 5.782], [3.69, 3.408, 9.524], [8.725, 10.295, 9.056], [0.707, 1.694, 6.403], [6.186, 9.282, 5.761], [2.077, 8.446, 6.524], [9.853, 7.606, 6.092], [4.667, 9.713, 6.15], [4.683, 2.467, 10.394], [4.496, 10.181, 12.684], [7.758, 4.93, 11.396], [6.595, 4.619, 9.039], [0.854, 7.152, 8.721], [8.765, 3.701, 11.102], [7.365, 2.613, 7.396], [5.724, 3.079, 11.419], [4.688, 10.034, 7.738], [3.553, 9.96, 10.177], [1.005, 5.628, 9.435], [1.012, 8.117, 10.011], [6.323, 3.338, 14.014], [10.065, 7.369, 7.718], [2.804, 2.816, 5.118], [7.881, 3.848, 8.314], [5.336, 1.282, 9.516], [8.439, 0.94, 11.92], [1.689, 9.894, 7.129], [1.978, 3.761, 7.395], [10.316, 4.012, 11.253], [7.144, 6.932, 9.894], [3.549, 8.567, 5.849], [7.71, 10.076, 7.785], [3.333, 0.106, 11.648], [1.034, 4.975, 10.953], [2.926, 2.761, 8.264], [8.186, 3.61, 5.099], [1.425, 3.113, 6.01], [6.057, 9.279, 9.892], [1.407, 7.659, 11.529], [6.995, 0.528, 12.555], [7.285, 8.406, 10.481], [8.513, 2.529, 12.167], [3.688, 5.648, 13.432], [0.598, 10.012, 13.07], [9.304, 6.249, 5.356], [7.235, 2.443, 5.774], [7.643, 9.903, 6.175], [7.726, 0.898, 5.483], [8.711, 3.265, 9.542], [3.051, 7.575, 11.686], [0.268, 4.088, 5.439], [0.856, 7.983, 5.54], [8.308, 4.898, 23.848], [5.787, 6.5, 19.084], [1.763, 3.145, 23.472], [7.451, 9.28, 14.902], [8.305, 1.399, 23.844], [0.292, 10.147, 22.087], [9.678, 8.396, 22.374], [1.324, 3.502, 18.949], [3.729, 3.566, 17.858], [0.29, 3.148, 22.085], [0.159, 8.035, 18.416], [5.718, 0.495, 14.657], [8.629, 4.957, 19.837], [3.015, 10.153, 21.889], [1.725, 7.845, 19.543], [1.764, 10.146, 23.474], [1.764, 6.645, 23.468], [7.015, 6.646, 23.476], [0.548, 5.969, 18.117], [7.836, 2.89, 19.788], [4.43, 8.398, 22.371], [0.383, 1.564, 18.625], [3.058, 8.398, 23.84], [8.531, 10.156, 19.672], [7.715, 6.947, 19.778], [3.852, 5.028, 19.981], [7.011, 3.146, 23.473], [2.341, 7.886, 15.001], [3.167, 2.818, 19.702], [9.242, 4.957, 17.743], [0.615, 1.397, 23.9], [9.354, 8.262, 20.224], [3.058, 4.896, 23.839], [9.678, 1.396, 22.373], [5.368, 1.868, 13.112], [5.867, 8.4, 23.901], [5.54, 3.145, 22.083], [10.361, 10.085, 18.723], [4.464, 1.335, 20.253], [5.616, 10.211, 17.292], [5.285, 10.149, 19.434], [3.017, 6.648, 21.885], [4.48, 8.549, 20.403], [5.542, 6.648, 22.086], [4.425, 1.396, 22.373], [0.617, 4.899, 23.898], [8.743, 6.995, 18.071], [8.266, 10.147, 21.89], [7.013, 10.146, 23.473], [9.676, 4.897, 22.373], [8.308, 8.396, 23.846], [1.975, 4.711, 17.427], [0.617, 8.394, 23.899], [3.486, 7.118, 19.5], [3.848, 6.662, 15.378], [0.516, 1.575, 16.577], [6.487, 2.23, 16.624], [9.496, 1.486, 20.262], [8.598, 4.165, 15.606], [8.265, 6.646, 21.89], [0.292, 6.646, 22.079], [5.866, 4.896, 23.898], [6.98, 1.025, 19.671], [9.084, 2.918, 18.198], [4.429, 4.896, 22.369], [5.864, 1.396, 23.899], [3.011, 3.142, 21.886], [3.057, 1.398, 23.849], [3.452, 6.229, 17.524], [8.262, 3.15, 21.889], [6.922, 8.877, 19.626], [5.544, 10.148, 22.08], [9.724, 0.281, 12.671], [5.075, 7.593, 13.457], [2.46, 4.915, 15.38], [7.166, 8.505, 12.102], [7.144, 4.823, 17.549], [5.976, 3.594, 19.4], [0.256, 4.155, 16.495], [0.84, 6.222, 11.949], [0.764, 3.054, 14.005], [10.093, 2.671, 15.449], [4.964, 8.282, 15.959], [8.166, 10.406, 17.558], [5.246, 5.069, 16.054], [1.315, 8.714, 15.412], [6.732, 3.819, 15.752], [5.263, 4.871, 18.249], [4.046, 8.84, 18.132], [0.9, 9.829, 14.64], [7.257, 0.41, 16.096], [4.837, 9.07, 17.051], [2.447, 3.989, 13.656], [0.695, 8.468, 16.575], [8.613, 1.466, 15.173], [3.727, 1.697, 11.512], [3.641, 2.692, 13.942], [6.17, 9.305, 13.578]]}, "structure_after_r2SCAN": {"cell_angstrom": [10.5, 10.5, 29.0], "elements": "O O O Si O O Si Si O O O O O O Si O O Si Si O O O Si O O Si Si Si Si O O O Si Si O O O O O O O O O Si O Si O O O O O O Si Si Si O Si O Si O Si O O Si O Si Si O O O O O O O Hf O O O Hf O O O Hf O O O O Hf Hf Hf O Hf Hf Hf O Hf Hf O Hf O Hf Hf O O O Hf Hf O O O O O Hf O O O Hf O O O Hf Hf O Hf O Hf Hf O O O O O O O O O Hf O O O O O O O O O O O O O O O O Nb O O O B Nb Nb O O Nb B Nb O O O O Nb", "tags": "00101011101100111000011000001111010101111000110011001100011111110000110021212221121112122211212111211121221221111212221222212111111222112222121211111111111111111111111111", "positions_angstrom": [[1.993, 1.491, 8.694], [4.124, 2.274, 7.297], [1.816, 0.508, 12.09], [9.264, 4.665, 5.772], [8.694, 8.98, 9.94], [5.684, 2.677, 5.265], [4.927, 10.314, 9.292], [4.344, 6.84, 12.235], [8.269, 0.884, 10.213], [8.797, 4.752, 7.327], [2.202, 1.699, 19.109], [2.345, 4.346, 11.684], [2.145, 7.383, 7.757], [10.11, 0.345, 8.449], [6.644, 5.58, 10.415], [0.723, 8.738, 12.456], [5.251, 6.004, 11.195], [0.971, 0.713, 7.686], [4.201, 2.12, 5.691], [4.209, 0.537, 5.329], [8.827, 8.846, 5.782], [3.695, 3.443, 9.495], [8.708, 10.338, 9.056], [0.707, 1.694, 6.403], [6.186, 9.282, 5.761], [2.077, 8.446, 6.524], [9.853, 7.606, 6.092], [4.667, 9.713, 6.15], [4.785, 2.579, 10.322], [4.365, 10.206, 12.761], [7.868, 5.058, 11.357], [6.643, 4.696, 9.012], [0.854, 7.152, 8.721], [8.827, 3.794, 11.078], [7.365, 2.613, 7.396], [5.844, 3.304, 11.246], [4.688, 10.034, 7.738], [3.567, 10.15, 10.194], [1.015, 5.661, 9.439], [0.988, 8.174, 9.964], [6.311, 3.852, 13.845], [10.065, 7.369, 7.718], [2.804, 2.816, 5.118], [7.881, 3.848, 8.314], [5.392, 1.364, 9.455], [8.372, 1.044, 11.826], [1.689, 9.894, 7.129], [1.978, 3.761, 7.395], [10.377, 4.082, 11.273], [7.153, 7.028, 9.937], [3.549, 8.567, 5.849], [7.71, 10.076, 7.785], [3.353, 0.303, 11.667], [1.068, 5.076, 10.976], [2.926, 2.761, 8.264], [8.186, 3.61, 5.099], [1.425, 3.113, 6.01], [6.031, 9.34, 9.902], [1.475, 7.772, 11.466], [6.904, 0.704, 12.458], [7.255, 8.499, 10.547], [8.505, 2.625, 12.124], [3.691, 5.868, 13.361], [0.624, 10.26, 12.918], [9.304, 6.249, 5.356], [7.235, 2.443, 5.774], [7.643, 9.903, 6.175], [7.726, 0.898, 5.483], [8.765, 3.328, 9.53], [3.118, 7.654, 11.519], [0.268, 4.088, 5.439], [0.856, 7.983, 5.54], [8.333, 5.463, 23.688], [5.819, 7.033, 18.896], [1.788, 3.71, 23.312], [7.476, 9.699, 14.852], [8.33, 1.964, 23.684], [0.317, 10.712, 21.927], [9.703, 8.961, 22.214], [1.363, 4.023, 18.843], [3.756, 4.089, 17.729], [0.315, 3.713, 21.925], [0.185, 8.552, 18.298], [5.714, 0.886, 14.565], [8.631, 5.497, 19.663], [3.04, 10.718, 21.729], [1.778, 8.386, 19.369], [1.789, 10.711, 23.315], [1.789, 7.21, 23.308], [7.04, 7.211, 23.316], [0.554, 6.482, 18.0], [7.867, 3.429, 19.631], [4.455, 8.963, 22.211], [0.432, 2.072, 18.512], [3.083, 8.963, 23.681], [8.564, 10.699, 19.537], [7.73, 7.49, 19.625], [3.891, 5.584, 19.818], [7.036, 3.71, 23.313], [2.338, 8.249, 14.882], [3.207, 3.35, 19.569], [9.257, 5.492, 17.583], [0.64, 1.962, 23.741], [9.376, 8.796, 20.066], [3.084, 5.46, 23.679], [9.703, 1.961, 22.213], [5.482, 2.265, 13.089], [5.892, 8.965, 23.741], [5.565, 3.71, 21.923], [10.398, 10.612, 18.596], [4.514, 1.878, 20.078], [5.676, 10.707, 17.104], [5.325, 10.683, 19.248], [3.042, 7.213, 21.725], [4.488, 9.125, 20.224], [5.568, 7.213, 21.926], [4.45, 1.96, 22.213], [0.642, 5.464, 23.738], [8.748, 7.523, 17.919], [8.291, 10.712, 21.73], [7.038, 10.711, 23.313], [9.701, 5.462, 22.214], [8.334, 8.961, 23.686], [1.978, 5.227, 17.327], [0.642, 8.959, 23.739], [3.541, 7.67, 19.314], [3.866, 7.054, 15.215], [0.542, 2.051, 16.471], [6.519, 2.716, 16.441], [9.521, 2.041, 20.105], [8.631, 4.66, 15.433], [8.29, 7.211, 21.73], [0.318, 7.211, 21.919], [5.891, 5.461, 23.738], [7.016, 1.565, 19.484], [9.112, 3.45, 18.037], [4.454, 5.461, 22.209], [5.889, 1.961, 23.739], [3.036, 3.707, 21.726], [3.082, 1.963, 23.689], [3.485, 6.724, 17.358], [8.287, 3.715, 21.729], [6.948, 9.42, 19.484], [5.57, 10.712, 21.92], [9.664, 0.333, 12.503], [5.082, 7.742, 13.411], [2.491, 5.275, 15.298], [7.1, 8.677, 12.158], [7.164, 5.323, 17.363], [6.006, 4.123, 19.236], [0.279, 4.649, 16.376], [0.867, 6.359, 11.938], [0.782, 3.433, 13.933], [10.102, 3.144, 15.371], [4.993, 8.85, 15.646], [8.227, 10.905, 17.415], [5.277, 5.561, 15.908], [1.34, 9.117, 15.282], [6.78, 4.311, 15.597], [5.285, 5.39, 18.084], [4.125, 9.296, 17.891], [0.926, 10.21, 14.494], [7.315, 0.856, 15.946], [4.896, 9.58, 16.812], [2.511, 4.25, 13.639], [0.73, 8.936, 16.458], [8.622, 1.95, 15.019], [3.935, 1.842, 11.546], [3.7, 2.943, 13.929], [6.073, 9.56, 13.615]]}, "run_times": ["melt and quench of 2 cells with the learned potential PET-MAD, 64 runs (170 atoms): 2,084 to 5,626 s each on 4 vCPUs (AMD EPYC, Intel Xeon).", "r²SCAN relaxation, 126 runs (170 atoms): 123 to 1,141 s each on 16 vCPUs (AMD EPYC, Intel Xeon).", "HSE06 single point, 4 runs (170 atoms): 560 to 1,243 s each on 16 vCPUs (Intel Xeon)."]}